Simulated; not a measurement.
{"formula": "Bi2O2(TeO3)", "space_group": "Aem2", "property": "point defect", "of": {"defect": "Bi on Te's site"}, "method": {"name": "HSE06 supercell at one k-point, with the atoms held where r²SCAN+rVV10 left them after a search in PBEsol, and corrected for its size", "program": "VASP 6.6.1, with our DFT code for the band gap and the permittivities, and pydefect 0.10.1 for the correction", "known_error": "This sort of defect wasn't checked systematically, but donors' levels deeper than 0.1 eV were 0.3 eV from measured ones on average, and anion vacancies' 0.5 eV."}, "notes": ["Charges from +1 to −1 were calculated, in a supercell of 96 atoms whose images lie 11.5 Å apart. There, at one mean-value k-point, away from Γ, VASP relaxed seven defect structures with PBEsol, and then, with r²SCAN+rVV10, the best at each charge that the defect held. A relaxation stops, often at its first step in the second functional, once it is predicted to gain under 4 meV more in the first or 8 meV in the second, and that gain is counted. One that runs out of steps may have up to 50 meV left. The size correction (after Kumagai and Oba) uses a static permittivity of 17 to 51 by axis.", "Only the nearest neighbours are listed, so longer bonds may be left out.", "In such a compound of Bi, HSE06's gap may be too wide as well as too narrow, and the levels' depths err with it.", "The remaining notes are on the crystal's structure and ground state.", "Without spin–orbit coupling, a wide gap in r²SCAN+rVV10 of an oxide of Bi is typically within about 10% of the measured edge of absorption."], "caution": "Some of these results are doubtful; see the notes after them.", "values": {"host_band_gap_eV": 3.14, "stable_charges": null, "transition_levels": [{"charges": "+1/-1", "above_valence_band_eV": null, "below_conduction_band_eV": null}]}, "structure": {"cell": {"a": 11.542, "b": 16.442, "c": 5.497}, "sites": [["Bi", "4c", 0.1208, 0.25, 0], ["Bi", "4c", 0.3763, 0.25, 0.4822], ["Bi", "8d", 0.1088, 0.085, 0.4682], ["Te", "8d", 0.3685, 0.0797, 0.9602], ["O", "4a", 0, 0, 0.2671], ["O", "4c", 0.2095, 0.25, 0.3492], ["O", "8d", 0.0186, 0.1606, 0.1884], ["O", "8d", 0.2349, 0.0454, 0.1216], ["O", "8d", 0.2965, 0.1593, 0.7682], ["O", "8d", 0.4336, 0.1449, 0.2061]], "relaxed_in": "r²SCAN+rVV10", "starting_structure": "a measured one from the Crystallography Open Database"}, "ground_state": {"method": "r²SCAN+rVV10", "program": "our DFT code", "energy_above_hull_meV_per_atom": 0, "magnetic_order": "none"}, "notes_on_the_results": {"notes": ["VASP then ran HSE06 on four of the defect's structures and on the perfect cell, with the atoms held. Those are the states that were stable in r²SCAN or might become so, and the hybrid hasn't tested any other charge. The valence-band top is the perfect cell's highest level, moved by r²SCAN's step from its k-point to the true top, and the gap of 3.1 eV is HSE06's by our DFT code. These values leave out spin–orbit coupling, which narrows the ground state's gap by 0.07 eV.", "The study in r²SCAN has these doubts. At a charge of +1, but for the move of the valence-band top to HSE06's, holes are bound hardly more deeply than in the perfect crystal, if at all, and may lie on the host. So that charge isn't counted. Whether a charge more positive than −1 is stable isn't known, since that turns on an energy that this method can't give. The hybrid ran only on its structures, so a level beside a charge of +1 isn't settled here either.", "As the Fermi level rises through the gap, the defect's charge seems to go from +1 to −1. (+1/−1) isn't settled, and came out 0.49 eV above the valence-band top and 2.65 eV below the conduction-band bottom. It takes more than one electron at once (negative U), and there the charge 0 lies 0.11 eV higher.", "Counting from the valence-band top, the study from r²SCAN+rVV10's energies, in the same gap, has (+1/−1) at 0.58 eV. Not all of that study's levels are settled.", "At a charge of −1, it has 3 O at 2.09 to 2.15 Å, where Te had 3 O at 1.87 Å. At a charge of +1, it has 3 O at 2.08 to 2.17 Å, where Te had 3 O at 1.87 Å."]}, "run_times": {"this_property": ["Our DFT code, r²SCAN single point (32 atoms, 24 k-points): 40 s on 4 vCPUs (Intel Xeon 6975P-C).", "Our DFT code, r²SCAN single point (32 atoms, 96 k-points): 19 s on 16 vCPUs (AMD EPYC).", "Our DFT code, r²SCAN single point with band energies, 3 runs (32 atoms): from 35 s (48 k-points, bands at 4 k-points) to 1.9 min (24 k-points, bands at 28 k-points) on 4 vCPUs, summing to 3.4 min.", "Our DFT code, HSE06 single point with band energies (32 atoms, 24 k-points, bands at 1 k-point): 2.4 min on 32 vCPUs (AMD EPYC).", "Our DFT code, r²SCAN DFPT Γ-point phonons, permittivity and Born charges with their ground state (32 atoms, 45 k-points, further k-points of its own for the field's response): 11 s on one H100 GPU.", "Our DFT code, r²SCAN DFPT Γ-point phonons with their ground state (32 atoms, 120 k-points): 6.2 min on 16 vCPUs (AMD EPYC).", "pydefect, finite-size charge corrections, 13 runs: 2 to 4 s each on 4 vCPUs (AMD EPYC), summing to 41 s.", "Its runs, timed or not, include those on the perfect crystal, and the semilocal search for the defect's structures."]}}